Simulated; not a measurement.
{"formula": "Pd6PtAu3", "space_group": "Pbam", "property": "Bader charges", "method": {"name": "r²SCAN, with Bader's analysis of the density", "program": "our DFT code", "known_error": "In our tests on over 100 crystals, our DFT code's and VASP's mean charges of an element differed by 0.01 e in the median, and by about 0.3 e at most, in perchlorates, where our DFT code's match a calculation with all the electrons."}, "notes": ["Sites are numbered by element in the order of the structure's list, and are given only where an element's atoms differ by 0.05 e or more.", "A Bader charge is not an oxidation state: in a salt it's usually smaller, and in an alloy it also counts how the atoms share the space.", "Our own script averages the atoms' charges, and gives any maximum of the density on a bond between two like atoms of a non-metal or metalloid to those atoms.", "Electrons between the atoms, as in an electride, count as an atom's unless the density has a maximum there.", "The values leave out spin–orbit coupling."], "caution": "The crystal's structure or ground state is in some doubt; see the notes after the results.", "values": {"mean_charges_e": {"Pd": 0.06, "Pt": -0.12, "Au": -0.08}, "charges_of_unlike_sites_e": {"Au1": -0.03, "Au2": -0.1}, "mean_basin_volumes_Å3": {"Pd": 15.0, "Pt": 16.6, "Au": 17.0}}, "structure": {"cell": {"a": 4.841, "b": 23.1, "c": 2.82}, "sites": [["Pd", "4g", 0.1728, 0.304, 0], ["Pd", "4g", 0.1713, 0.5994, 0], ["Pd", "4h", 0.167, 0.9017, 0.5], ["Pt", "2a", 0, 0, 0], ["Au", "2d", 0, 0.5, 0.5], ["Au", "4h", 0.1719, 0.1999, 0.5]], "relaxed_in": "r²SCAN", "starting_structure": "a calculated one from the Alexandria database"}, "ground_state": {"method": "r²SCAN", "program": "our DFT code", "energy_above_hull_meV_per_atom": 47, "magnetic_order": "ferromagnetic", "kind_of_order_is_decided_in_this_method": false}, "notes_on_the_results": {"notes": ["The remaining notes are on the crystal's structure and ground state.", "The magnetic order is undecided, since the lowest states are too close to rank with confidence. DFT often gives a metal weak moments that the real one lacks, so this one's may not be real.", "Spin–orbit coupling takes the ground state's largest spin moment from 0.33 to 0.20 μB."]}, "run_times": {"this_property": ["Our DFT code, r²SCAN single point with Bader charges (20 atoms, 300 k-points, spin-polarised): 7.3 min on 16 vCPUs (Intel Xeon)."]}}